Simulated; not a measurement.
{"series": "Si in place of P at the dislocations of AlP", "what_changes": "the dislocation", "about": "These values are gathered from the members' own records, and the series may have further members that aren't given here. A pair of members is compared in the methods that have both. The methods disagree on it if two put it in opposite orders, each by more than any stated margin, and it's otherwise too close to tell if one is within that margin. Signs are counted likewise. A percentage is null where the mean size is within the margin. Agreement between methods doesn't show that they're right.", "quantities": [{"quantity": "the binding energy at the best place found, with the Fermi level at mid-gap unless a note says otherwise, in eV (positive for attraction)", "methods_and_checks": ["Plane-wave PAW DFT, on periodic arrays of dislocations 1 to 4 nm apart. r²SCAN relaxed the structures, and the other methods are single points. This kind of calculation missed its small check against measurements. In Si, r²SCAN binds neutral O 44% and neutral B 90% more strongly than measured, and neutral Au 53% more weakly, though measurements average over sites. A weaker check of sites, mostly against images of nitride alloys, passed with 9 of 10: in eight cases in GaN, AlN and diamond (four from one experiment) r²SCAN puts the solute on the observed side of the core, as its size alone would, and in GaN it picks the dislocation that gathers more Al, but not the one that gathers more Mg. Binding energies in other hosts, and the charge levels, are unchecked."], "members": [{"member": "30° Shockley partial (Al core)", "note": "Its charge is +1 at the core and −1 in the perfect crystal. Its Fermi level is 55% of the way up the gap. In HSE06 the clean cell would itself take up charge at that Fermi level, so the neutral line isn't the true reference there. Its record lists other doubts.", "r²SCAN": 0.85, "HSE06": 0.96, "dielectric-dependent r²SCAN hybrid": 0.9}, {"member": "30° Shockley partial (P core)", "note": "Its charge is −1 at the core and −1 in the perfect crystal. In r²SCAN the clean cell would itself take up charge at that Fermi level, so the neutral line isn't the true reference there. Its record lists other doubts.", "r²SCAN": 1.15, "HSE06": 1.13, "dielectric-dependent r²SCAN hybrid": 1.18}], "agreement": {"margin": 0.03, "all methods": {"on_each_member's_sign": {"agree": 2, "disagree": 0}, "on_each_pair's_order": {"agree": 1, "disagree": 0}}, "HSE06 against r²SCAN": {"on_each_member's_sign": {"agree": 2, "disagree": 0}, "on_each_pair's_order": {"agree": 1, "disagree": 0}, "mean_difference": 0.045, "mean_absolute_difference_as_percent_of_the_mean_size": 6.5, "mean_absolute_difference_in_changes_between_members_as_percent_of_their_mean_size": 43.3}, "dielectric-dependent r²SCAN hybrid against r²SCAN": {"on_each_member's_sign": {"agree": 2, "disagree": 0}, "on_each_pair's_order": {"agree": 1, "disagree": 0}, "mean_difference": 0.04, "mean_absolute_difference_as_percent_of_the_mean_size": 4.0, "mean_absolute_difference_in_changes_between_members_as_percent_of_their_mean_size": 6.7}}}]}